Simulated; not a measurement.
{"formula": "Hg3(PO4)Cl", "space_group": "P2_13", "property": "refractive index and optical absorption", "method": {"name": "r²SCAN by independent particles, moved to HSE06's gap, without excitons, local fields, phonons or spin–orbit coupling", "program": "dft", "known_error": "In our tests on 54 crystals with direct gaps over 1.2 eV, it missed the refractive index measured below the gap by 3% on average, while Abbe numbers were about a quarter too high, and absorption near the edge was often only half the measured."}, "notes": ["If p, d or f levels of Hg form a band edge, spin–orbit coupling mixes them, which can brighten a weak or forbidden transition, though not one that parity forbids.", "The onsets share the error of HSE06's gap. In our tests on 150 semiconductors to which it gave 1 to 4 eV, HSE06 missed the measured gap by 0.3 eV on average, and was up to about 1 eV too narrow in ionic ones.", "Coordinates of k are in the reciprocal axes of the conventional cell.", "The remaining notes are on the crystal's structure and ground state.", "The gap in r²SCAN is typically 20 to 30% too narrow, by our tests."], "values": {"refractive_index_at_long_wavelengths": 2.2, "electronic_permittivity": 4.84, "refractive_index_at_589_nm": 2.32, "abbe_number": 13, "onset_of_direct_absorption_at_1_per_μm_eV": 3.7, "onset_above_band_gap_eV": 0.11, "onset_of_direct_absorption_at_10_per_μm_eV": 3.76, "direct_absorption_at_589_nm_per_μm": 0, "efficiency_of_an_ideal_solar_cell_0.5_μm_thick_by_direct_absorption_percent": 0.5}, "structure": {"cell": {"a": 8.348}, "sites": [["Hg", "12b", 0.0506, 0.3966, 0.3524], ["P", "4a", 0.4804, 0.4804, 0.4804], ["O", "4a", 0.375, 0.375, 0.375], ["O", "12b", 0.0942, 0.1212, 0.4107], ["Cl", "4a", 0.734, 0.734, 0.734]], "relaxed_in": "r²SCAN", "starting_structure": "a measured one from the Crystallography Open Database"}, "ground_state": {"method": "r²SCAN", "program": "dft", "energy_above_hull_meV_per_atom": 6, "magnetic_order": "none"}, "notes_on_the_results": {"notes": ["Every transition is moved up by 0.75 eV, which makes the least direct gap 3.70 eV, as in HSE06. The band gap in HSE06 is 3.59 eV, and without phonons nothing is absorbed between the two.", "The transition across r²SCAN's least direct gap, at a point near k = (0.27, 0.27, 0.27), is weak: its Kane energy 2|p|²/m is 0.15 eV, as a mean over polarisations. The first transition at that point whose mean Kane energy is 1 eV or more lies 0.36 eV higher. But absorption is strong just above that gap, so the transition across the least direct gap doesn't describe the edge.", "Up to 11 eV, the mean ε₂, smoothed by 0.1 eV, has peaks of 6.8 at 4.0 eV, 8.8 at 4.8 eV, 3.0 at 7.3 eV and 4.2 at 9.4 eV."]}, "run_times": {"this_property": ["HSE06 single point with band energies (36 atoms, 3×3×3 k-mesh, bands at 5 k-points): 2.8 min on 32 vCPUs (Intel Xeon).", "r²SCAN single point with independent-particle optics (36 atoms, 32 k-points, 311 bands, k·p interpolation between the k-points): 83 s on 4 vCPUs (AMD EPYC).", "r²SCAN single point with independent-particle optics (36 atoms, 32 k-points, 1 k-point for the optics, 60 empty bands): 40 s on 4 vCPUs (AMD EPYC).", "Together these used 96 vCPU-minutes."]}}